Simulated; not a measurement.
{"formula": "ScPt4", "space_group": "Imma", "property": "electric field gradients and quadrupole couplings", "method": {"name": "r²SCAN", "program": "dft", "known_error": "These runs use's own PAW data, which differ from the ground state's."}, "notes": ["The gradients are for atoms at rest. Vzz is the tensor's principal value of largest size. A coupling is the size of eQVzz/h, for the isotope's tabulated quadrupole moment Q (Stone, IAEA, INDC(NDS)-0833, 2021). A site's number counts its element's sites in the structure's order.", "Spin–orbit coupling is left out, which can move the gradients at and beside Pt. In our tests it moved some heavy elements' by next to nothing, and Bi's in Bi₂Se₃ by over half."], "caution": "Some of these results are doubtful; see the notes after them.", "values": {"sites": {"Sc": {"Vzz_1e21_V_per_m2": 1.4, "asymmetry": 0.4, "isotope": "45Sc", "quadrupole_coupling_size_MHz": 7.44, "highest_NQR_line_MHz": 1.57}, "Pt1": {"Vzz_1e21_V_per_m2": -8.18, "asymmetry": 0.54, "Vzz_axis": "at 39° to its shortest bond (to Pt)"}, "Pt2": {"Vzz_1e21_V_per_m2": -9.12, "asymmetry": 0.59, "Vzz_axis": "along a"}, "Pt3": {"Vzz_1e21_V_per_m2": 7.35, "asymmetry": 0.11, "Vzz_axis": "at 65° to its shortest bond (to Pt)"}}}, "structure": {"cell": {"a": 4.111, "b": 5.563, "c": 13.993}, "sites": [["Sc", "4e", 0, 0.25, 0.3943], ["Pt", "4a", 0, 0, 0], ["Pt", "4e", 0, 0.25, 0.5996], ["Pt", "8h", 0, 0.0061, 0.8079]], "relaxed_in": "r²SCAN", "starting_structure": "a calculated one from the Alexandria database"}, "ground_state": {"method": "r²SCAN", "program": "dft", "energy_above_hull_meV_per_atom": 56, "magnetic_order": "none"}, "notes_on_the_results": {"notes": ["By Löwdin's projections in the DFT code, Pt1's d orbitals hold 8.98 electrons, and dxy + dx²−y² − (dxz + dyz)/2 − dz² is +0.10, with z along the axis of Vzz; Pt2's d orbitals hold 9.00 electrons, and dxy + dx²−y² − (dxz + dyz)/2 − dz² is +0.09, with z along the axis of Vzz; Pt3's d orbitals hold 8.97 electrons, and dxy + dx²−y² − (dxz + dyz)/2 − dz² is −0.06, with z along the axis of Vzz. These counts move charge from anions to cations, so they compare only between sites with like neighbours, and to about 0.03 electron. A positive imbalance makes Vzz more positive, but uneven p orbitals, which aren't counted, often outweigh it.", "The gradient at Pt1, Pt2 and Pt3 is what is left of large parts that cancel.", "At Sc, a coarser mesh of k-points may change the gradient by up to a quarter, or by 0.04 × 10²¹ V/m² where it is small.", "We haven't compared a gradient at Pt1, Pt2 and Pt3 with measurement, so the known error doesn't cover it."]}, "run_times": {"this_property": ["r²SCAN single point with electric field gradients (10 atoms, 2,560 k-points): 47 s on 16 vCPUs (Intel Xeon).", "r²SCAN single point with electric field gradients on a coarser k-mesh as a check (10 atoms, 1,296 k-points): 58 s on 4 vCPUs (Intel Xeon).", "r²SCAN single point (10 atoms, 576 k-points): 49 s on 4 vCPUs (Intel Xeon).", "Together these used 20 vCPU-minutes."]}}